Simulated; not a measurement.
{"formula": "W2SeS3", "space_group": "Pm", "property": "vacancy", "of": {"defect": "Se vacancy", "charge": 0}, "method": {"name": "r²SCAN+rVV10 supercell, relaxed in a fixed cell", "program": "dft", "known_error": "In 25 pure metals the vacancy's energy was 0.3 eV from the measured one on average and up to 1.1 eV off, and five vacancies other than O's in compounds with a gap were 0.2 to 1.1 eV too low; no alloy or metallic compound was checked, and of magnetic compounds only two oxides, whose O vacancies were 0.3 and 0.9 eV too high."}, "notes": ["It is in a supercell of 72 atoms that repeats every 11.7 Å.", "In the compound the chemical potential of Se is at most its element's, and wherever it is lower, the vacancy costs less by as much.", "Only the neutral defect was calculated, though in a crystal with a gap a charged one may cost less.", "The values leave out spin–orbit coupling.", "The remaining notes are on the crystal's structure and ground state.", "The gap in r²SCAN+rVV10 is typically 20 to 30% too narrow, by our tests.", "With spin–orbit coupling a gap in r²SCAN+rVV10 is usually too narrow, so it needn't be nearer the real one than the gap without."], "caution": "The crystal's structure or ground state is in some doubt; see the notes after the results.", "structure": {"cell": {"a": 5.544, "b": 3.204, "c": 7.343, "beta": 120.31}, "sites": [["W", "1a", 0, 0, 0], ["W", "1b", 0.4943, 0.5, 0.9994], ["Se", "1a", 0.8442, 0, 0.2696], ["S", "1a", 0.5032, 0, 0.758], ["S", "1b", -0.0016, 0.5, 0.7539], ["S", "1b", 0.3274, 0.5, 0.2443]], "relaxed_in": "r²SCAN+rVV10", "starting_structure": "a calculated one from the Open Quantum Materials Database"}, "values": {"formation_energy_with_its_atom_put_in_its_element_eV": 2.78, "the_same_with_no_atom_moved_eV": 3.15, "element_as": "trigonal Se (space group P3_121)", "change_of_net_moment_muB": 0.0}, "ground_state": {"method": "r²SCAN+rVV10", "program": "dft", "energy_above_hull_meV_per_atom": 3, "magnetic_order": "none"}, "notes_on_the_results": {"notes": ["Relaxing moves the nearest atoms: 3 W by 0.02 Å inwards on average.", "The crystal's gap in r²SCAN+rVV10 is 1.12 eV, and the vacancy leaves 4.0 empty states in it, about 0.8 eV above the valence band. Its filled levels lie in the valence band or near it, so any electrons that it frees lie that low, which doesn't rule out a deep donor.", "A learned potential (PET-OMat) gave DFT its first guess, and found no other low minimum by pushing the atoms around this vacancy.", "The remaining notes are on the crystal's structure and ground state.", "The crystal's relaxation moved far from the starting structure."]}, "run_times": {"this_property": ["The learned potential PET-OMat, relaxations of a supercell with a vacancy (71 atoms, 1 defect position): 27 s on 16 vCPUs (Intel Xeon).", "r²SCAN+rVV10 relaxation in a fixed cell, 2 runs (4 k-points): 32 s (72 atoms, 4 steps) and 43 s (71 atoms, 6 steps) on 16 vCPUs (AMD EPYC).", "r²SCAN+rVV10 single point, 4 runs (71 atoms): from 23 s (4 k-points) to 40 s (4 k-points, spin-polarised) on 16 vCPUs (AMD EPYC), summing to 2.3 min.", "r²SCAN+rVV10 single point, 2 runs (6 atoms): 4 s (48 k-points) and 8 s (192 k-points) on 4 vCPUs (AMD EPYC).", "Together these used 65 vCPU-minutes.", "Its runs, timed or not, include those on the perfect crystal, but not any shared ones behind its element's energy."]}}